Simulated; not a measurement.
{"formula": "YVO4", "space_group": "I4_1/amd", "property": "Seebeck coefficient against doping and temperature", "of": {"carriers": "electrons"}, "method": {"name": "Boltzmann equation at a constant relaxation time, on r²SCAN's bands with spin–orbit coupling", "program": "The DFT code and BoltzTraP2 26.3.1", "known_error": "In our only tests with gaps over 1 eV in r²SCAN, on three oxides and TiCoSb, whose gaps reach 2.2 eV, it fell short of all 14 measured coefficients, typically by a third."}, "notes": ["BoltzTraP2 interpolated the bands from 109 k-points that symmetry leaves distinct, and misses further points near the edges by about 1 meV.", "Each mass is that of one parabolic band with as many electrons and the same conductivity or Seebeck coefficient.", "The values without an axis are for grains of all orientations side by side.", "While one sign of carrier conducts, the coefficient depends on how the relaxation time changes with energy, and not on its length. The second set of values has scattering in proportion to the density of states, which in doped crystals missed measurements by more, nearly always falling short, and sometimes had the wrong sign.", "The highest power factor is sought among the dopings of 10¹⁷ to 10²¹ per cm³ that give the coefficient the carriers' own sign, and leave the Fermi level within 0.5 eV of the gap.", "Doping only moves the Fermi level in the static crystal's bands, which is crude at 10²¹ per cm³. Phonon drag and polarons are left out, and whether the crystal can be so doped or so heated isn't calculated.", "The remaining notes are on the crystal's structure and ground state.", "In our tests on thirteen oxides of pentavalent V, the gap in r²SCAN was from 13% narrower than the measured one to 30% wider, and more often wider."], "caution": "The crystal's structure or ground state is in some doubt; see the notes after the results.", "values": {"net_doping_per_cm3": [1e+18, 1e+19, 1e+20, 1e+21], "seebeck_coefficient_microvolt_per_K": {"300 K": [-518, -322, -142, -38], "600 K": [-609, -412, -221, -74], "900 K": [-664, -466, -271, -105]}, "seebeck_coefficient_with_scattering_by_density_of_states_microvolt_per_K": {"300 K": [-466, -271, -102, -16], "600 K": [-556, -358, -170, -34], "900 K": [-606, -409, -216, -54]}, "seebeck_coefficient_by_axis_microvolt_per_K": {"a": {"300 K": [-518, -322, -143, -39], "600 K": [-610, -412, -222, -76], "900 K": [-665, -467, -273, -106]}, "c": {"300 K": [-518, -321, -141, -37], "600 K": [-608, -410, -219, -72], "900 K": [-662, -464, -269, -103]}}, "conductivity_over_relaxation_time_1e18_per_ohm_m_s": {"300 K": [0.023, 0.23, 2.2, 18], "600 K": [0.021, 0.21, 2.1, 18], "900 K": [0.02, 0.2, 1.9, 16]}, "conductivity_over_relaxation_time_by_axis_1e18_per_ohm_m_s": {"a": {"300 K": [0.02, 0.2, 2.0, 17], "600 K": [0.019, 0.19, 1.9, 16], "900 K": [0.018, 0.18, 1.7, 15]}, "c": {"300 K": [0.028, 0.28, 2.7, 22], "600 K": [0.026, 0.26, 2.5, 21], "900 K": [0.024, 0.24, 2.3, 19]}}, "fermi_level_above_the_conduction_band_bottom_eV": {"300 K": [-0.09, -0.03, 0.05, 0.27], "600 K": [-0.24, -0.12, 0.02, 0.26], "900 K": [-0.41, -0.23, -0.04, 0.23]}, "conductivity_mass_in_electron_masses": {"300 K": [1.2, 1.2, 1.3, 1.5], "600 K": [1.3, 1.3, 1.4, 1.6], "900 K": [1.4, 1.4, 1.5, 1.7]}, "seebeck_mass_in_electron_masses": {"300 K": [1.2, 1.2, 1.2, 1.3], "600 K": [1.2, 1.2, 1.2, 1.3], "900 K": [1.2, 1.2, 1.2, 1.3]}, "highest_power_factor_over_relaxation_time_1e10_W_per_m_K2_s": {"300 K": 4.5, "600 K": 12, "900 K": 20}, "doping_at_that_power_factor_per_cm3": {"300 K": 1e+20, "600 K": 3e+20, "900 K": 5e+20}, "seebeck_coefficient_at_that_power_factor_microvolt_per_K": {"300 K": -137, "600 K": -140, "900 K": -151}, "gap_of_these_bands_eV": 3.34}, "structure": {"origin_choice": 2, "cell": {"a": 7.129, "c": 6.284}, "sites": [["Y", "4a", 0, 0.75, 0.125], ["V", "4b", 0, 0.25, 0.375], ["O", "16h", 0, 0.066, 0.2014]], "relaxed_in": "r²SCAN", "starting_structure": "a measured one from the Crystallography Open Database"}, "ground_state": {"method": "r²SCAN", "program": "dft", "energy_above_hull_meV_per_atom": 0, "magnetic_order": "none"}, "notes_on_the_results": {"notes": ["The bands have a gap of 3.34 eV, against a gap of 3.34 eV without spin–orbit coupling.", "Within 0.3 eV of their bottom, the conduction bands have minima at Γ (one valley).", "The remaining notes are on the crystal's structure and ground state.", "Only estimates put some other structures of this formula higher, so one may still be lower. They rest on stored DFT results in the DFT code's r²SCAN and the DFT code's r²SCAN+rVV10, shifted by a fit to the scale of the DFT code's r²SCAN. Only the shift depends on structures that a learned potential relaxed."]}, "run_times": {"this_property": ["r²SCAN+SOC single point with band energies, 2 runs (12 atoms, 4×4×4 k-mesh): 15 s (bands at 36 k-points) and 31 s (bands at 101 k-points) on 16 vCPUs (AMD EPYC).", "BoltzTraP2, band interpolation and Boltzmann transport (12 atoms, 13 bands, 109 irreducible k-points): 8 s on 4 vCPUs (AMD EPYC).", "BoltzTraP2, band interpolation and search for valleys (12 atoms, 13 bands, 109 irreducible k-points): 3 s on 4 vCPUs (AMD EPYC).", "Together these used 13 vCPU-minutes."]}}